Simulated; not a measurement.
{"formula": "KUO3", "space_group": "Pm-3m", "property": "electric field gradients and quadrupole couplings", "method": {"name": "r²SCAN+U (U = 1 eV on uranium)", "program": "dft", "known_error": "In our tests on 74 crystals, none a known magnet or with a U, 83 quadrupole couplings lay typically 10% from the measured ones, but small ones can be far off, and in four salts with nearly degenerate d orbitals Fe's Mössbauer splittings were mostly 1.6 to 3 times too large."}, "notes": ["The gradients are for atoms at rest. Vzz is the tensor's principal value of largest size. A coupling is the size of eQVzz/h, for the isotope's tabulated quadrupole moment Q (Stone, IAEA, INDC(NDS)-0833, 2021).", "Spin–orbit coupling is left out, which can move the gradients at and beside U. In our tests it moved some heavy elements' by next to nothing, and Bi's in Bi₂Se₃ by over half.", "The gradients are those of the magnetic state, whose order, uneven filling of the orbitals or slight distortion can give a site a gradient or an asymmetry that the structure's symmetry forbids. Where it makes a site's atoms differ, the largest is given. An NQR line leaves out the hyperfine field of that order, which would split it.", "The remaining notes are on the crystal's structure and ground state.", "The ground state's moments on uranium are the spins alone, without the orbital moments that spin–orbit coupling brings. The real moments on uranium, and their order, may be quite different, or they may vanish.", "In our tests on UO₂, CeO₂ and CeF₃, the gap in r²SCAN+U was about 1 to 3 eV too narrow (against the measured gaps in Chen and Kaltsoyannis, J. Phys. Chem. C 126, 11426, 2022; Lukens et al., Chemical Science, 2023; and Itoh et al., Journal of Luminescence, 2009).", "With spin–orbit coupling a gap in r²SCAN+U is usually too narrow, so it needn't be nearer the real one than the gap without.", "r²SCAN+U can choose the wrong magnetic order, or give one to a crystal that really has none."], "caution": "The crystal's structure or ground state is in some doubt; see the notes after the results.", "structure": {"cell": {"a": 4.308}, "sites": [["K", "1a", 0, 0, 0], ["U", "1b", 0.5, 0.5, 0.5], ["O", "3c", 0, 0.5, 0.5]], "relaxed_in": "r²SCAN+U (U = 1 eV on uranium)", "starting_structure": "a calculated one from the Materials Project"}, "values": {"sites": {"K": {"Vzz_1e21_V_per_m2": 0.0}, "U": {"Vzz_1e21_V_per_m2": 0.0}, "O": {"Vzz_1e21_V_per_m2": 1.38, "asymmetry": 0.0, "Vzz_axis": "along ⟨100⟩ (towards a neighbouring U)", "isotope": "17O", "quadrupole_coupling_size_MHz": 0.855, "highest_NQR_line_MHz": 0.257}}}, "ground_state": {"method": "r²SCAN+U", "program": "dft", "energy_above_hull_meV_per_atom": 0, "magnetic_order": "antiferromagnetic"}, "notes_on_the_results": {"notes": ["Among the atoms of O, Vzz lies along 3 different directions.", "By Löwdin's projections, O's p orbital along the axis of Vzz holds 1.53 electrons, and the two across it 1.66 each on average. These counts move charge from anions to cations, so they compare only between sites with like neighbours, and to about 0.03 electron. In our tests an imbalance of under 0.2 electron followed the gradient poorly.", "The remaining notes are on the crystal's structure and ground state.", "The electrons with a U may settle in several states, and this is the lowest that a search found in this cell."]}, "run_times": {"this_property": ["r²SCAN+U single point with electric field gradients (10 atoms, 6×6×6 k-mesh, spin-polarised): 18 s on 4 vCPUs (AMD EPYC).", "r²SCAN+U single point (10 atoms, 6×6×6 k-mesh, spin-polarised): 19 s on 4 vCPUs (AMD EPYC).", "Together these used 2.5 vCPU-minutes."]}}